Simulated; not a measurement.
{"formula": "WFe2", "space_group": "P6_3/mmc", "property": "dilute substitutional solute", "of": {"solute": "Si"}, "method": {"name": "r²SCAN supercell, relaxed in a fixed cell and corrected for its strain", "program": "dft", "known_error": "In pure non-magnetic metals, plain r²SCAN missed 22 measured heats of solution by 0.13 eV on average and up to 0.5, 32 changes of volume by 0.6 Å³ and up to 3.8, with transition metals' the worst, and 18 bindings with a vacancy by 0.07 eV and up to 0.2, and all three heats at saturation were 0.3 to 0.7 eV too high; no compound was checked; no magnet was checked in this functional."}, "notes": ["One atom of Si took the place of one of Fe or W in a ferromagnetic supercell of 96 atoms that repeats every 9.6 Å, and the atoms were relaxed in the fixed cell. Each of three unlike sites was calculated.", "An element's sites are numbered in the order in which the structure lists them.", "The values leave out spin–orbit coupling.", "The remaining notes are on the crystal's structure and ground state.", "r²SCAN puts the magnetic metals Cr, Fe and Co too low in energy beside many of their compounds, so one that has been made can seem unstable, most of all where that element is among its competing phases.", "r²SCAN can give a metal moments that are too large, or that the real one lacks, and can choose the wrong order."], "values": {"replaces": "Fe", "site": ["Fe", "2a", 0, 0, 0], "heat_of_solution_from_its_element_eV": -1.57, "chemical_potential_of_the_replaced_atom_for_that_heat_from_its_element_eV": 0.0, "heat_of_solution_at_saturation_eV": -0.48, "change_of_volume_Å3_per_solute_atom": -2.6}, "structure": {"cell": {"a": 4.785, "c": 7.806}, "sites": [["W", "4f", "1/3", "2/3", 0.06], ["Fe", "2a", 0, 0, 0], ["Fe", "6h", 0.8301, 0.6602, 0.25]], "relaxed_in": "r²SCAN", "starting_structure": "a calculated one from the Materials Project"}, "ground_state": {"method": "r²SCAN", "program": "dft", "energy_above_hull_meV_per_atom": 133, "magnetic_order": "ferromagnetic"}, "notes_on_the_results": {"notes": ["Its heat of solution on Fe1 is −1.57 eV, counted from Si (space group Fd-3m), so dissolving it gives off heat. By these energies the host lies above a mixture of other phases, and so can't grow in equilibrium. The conditions that those would set stand in for its growth, with a chemical potential, counted from the element at 0 K, of 0.00 eV for Fe. The heat would be −1.54 eV on Fe2 and 0.00 eV on W. At saturation the heat on Fe1 is −0.48 eV, with chemical potentials, counted from the elements at 0 K, of −1.09 eV for Si and 0.00 eV for Fe, in equilibrium with elemental Fe and solid Fe₁₇Si from our own calculations. That heat depends on how stable solid Fe₁₇Si really is, for which only a predicted structure was used. With little or no cost even then, it may dissolve far beyond the dilute limit, or form a compound that isn't listed. The host lies 133 meV per atom above its competing phases of other formulas, and is taken as level with them for the chemical potentials, which is a convention: setting them by the host and some of those phases could move a heat by many times that much.", "With the Si on Fe1, relaxing moves the nearest atoms: 6 Fe by 0.01 Å inwards; 6 W by 0.02 Å inwards. The Si stays on the site, and as nearest neighbours has 6 Fe at 2.40 Å and 6 W at 2.79 Å. By the cell's stress and the host's bulk modulus, each atom of Si would shrink the crystal by 2.6 Å³, or 20% of a mean atom's volume. The Si has next to no moment. It changes the crystal's net moment by −3.80 μB.", "On Fe2 the Si would change the volume by −2.3 Å³, and has 6 Fe at 2.35 to 2.42 Å and 6 W at 2.77 to 2.80 Å. On W it would change the volume by −3.0 Å³, and has 12 Fe at 2.76 to 2.80 Å and 4 W at 2.92 to 2.98 Å.", "No site between the atoms was calculated. Each cell was relaxed again after the Si had been pushed 0.3 Å off its place, so that no symmetry could hold it. That gained no more than 0.02 eV. A lower form may still have been missed. Zero-point motion and the entropy of vibrations are left out."]}, "run_times": {"this_property": ["Choice of a supercell: 2 s on 16 vCPUs (AMD EPYC).", "r²SCAN single point (12 atoms, 1,152 k-points, spin-polarised): 43 s on 4 vCPUs (Intel Xeon 6975P-C).", "r²SCAN single point, 5 runs (spin-polarised): from 16 s (12 atoms, 1,152 k-points) to 12 min (96 atoms, 144 k-points) on 16 vCPUs (AMD EPYC), summing to 26 min.", "r²SCAN relaxation in a fixed cell, 9 runs (96 atoms, 18 k-points, spin-polarised): from 94 s (4 steps) to 6.0 min (5 steps) on 16 vCPUs (AMD EPYC), summing to 32 min.", "Together these used 16 vCPU-hours.", "Its runs, timed or not, include those on the perfect crystal, but not any shared ones behind its elements' energies and its competing phases."]}}